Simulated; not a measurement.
{"formula": "Fe3Cm(BO3)4", "space_group": "R32", "property": "electric field gradients and quadrupole couplings", "method": {"name": "r²SCAN+U (U = 2.5 eV on Fe)", "program": "dft", "known_error": "In our tests on 74 crystals, none a known magnet or with a U, 83 quadrupole couplings lay typically 10% from the measured ones, but small ones can be far off, and in four salts with nearly degenerate d orbitals Fe's Mössbauer splittings were mostly 1.6 to 3 times too large."}, "notes": ["The gradients are for atoms at rest. Vzz is the tensor's principal value of largest size. A coupling is the size of eQVzz/h, for the isotope's tabulated quadrupole moment Q (Stone, IAEA, INDC(NDS)-0833, 2021). A site's number counts its element's sites in the structure's order.", "Spin–orbit coupling is left out, which can move the gradients at and beside Cm. In our tests it moved some heavy elements' by next to nothing, and Bi's in Bi₂Se₃ by over half.", "The gradients are those of the magnetic state, whose order, uneven filling of the orbitals or slight distortion can give a site a gradient or an asymmetry that the structure's symmetry forbids. Where it makes a site's atoms differ, the largest is given. An NQR line leaves out the hyperfine field of that order, which would split it.", "The remaining notes are on the crystal's structure and ground state.", "Nearly all the compounds of Cm from which the hull is built are copies of like elements' compounds, so a missing competing phase is likelier than usual.", "In our tests on oxides, the gap in r²SCAN with a U missed measured ones by 0.5 eV on average, and was about as often too wide as too narrow.", "With spin–orbit coupling a gap in r²SCAN+U is usually too narrow, so it needn't be nearer the real one than the gap without.", "r²SCAN+U can choose the wrong magnetic order, or give one to a crystal that really has none."], "caution": "Some of these results are doubtful; see the notes after them.", "values": {"sites": {"Fe": {"Vzz_1e21_V_per_m2": -1.5, "asymmetry": 0.14}, "Cm": {"Vzz_1e21_V_per_m2": null}, "B1": {"Vzz_1e21_V_per_m2": 2.81, "asymmetry": 0.0, "Vzz_axis": "along c", "isotope": "11B", "quadrupole_coupling_size_MHz": 2.76, "highest_NQR_line_MHz": 1.38}, "B2": {"Vzz_1e21_V_per_m2": 2.74, "asymmetry": 0.04, "Vzz_axis": "at 88° to its shortest bond (to O)", "isotope": "11B", "quadrupole_coupling_size_MHz": 2.69, "highest_NQR_line_MHz": 1.34}, "O1": {"Vzz_1e21_V_per_m2": -5.72, "asymmetry": 0.75, "isotope": "17O", "quadrupole_coupling_size_MHz": 3.54, "highest_NQR_line_MHz": 0.977}, "O2": {"Vzz_1e21_V_per_m2": -7.53, "asymmetry": 0.5, "isotope": "17O", "quadrupole_coupling_size_MHz": 4.66, "highest_NQR_line_MHz": 1.34}, "O3": {"Vzz_1e21_V_per_m2": -6.24, "asymmetry": 0.86, "isotope": "17O", "quadrupole_coupling_size_MHz": 3.86, "highest_NQR_line_MHz": 1.05}}}, "structure": {"cell": {"a": 9.607, "c": 7.625}, "sites": [["Fe", "9d", 0.5493, 0, 0], ["Cm", "3a", 0, 0, 0], ["B", "3b", 0, 0, 0.5], ["B", "9e", 0.448, 0, 0.5], ["O", "9e", 0.5913, 0, 0.5], ["O", "9e", 0.8564, 0, 0.5], ["O", "18f", 0.0244, 0.2131, 0.1844]], "relaxed_in": "r²SCAN+U (U = 2.5 eV on Fe)", "starting_structure": "a guess, made by putting other elements into another crystal's structure, with its cell estimated from like compounds, by learned potentials and a fit to DFT's volumes"}, "ground_state": {"method": "r²SCAN+U", "program": "dft", "energy_above_hull_meV_per_atom": 12, "magnetic_order": "antiferromagnetic"}, "notes_on_the_results": {"notes": ["In 10²¹ V/m², Vzz comes out as −20.8 (asymmetry 0.00) at Cm. That isn't given as a value, since the f shell may be partly filled, and this calculation can't be relied on for which of its orbitals are filled.", "By Löwdin's projections, B1's p orbital along the axis of Vzz holds 0.51 electrons, and the two across it 0.63 each on average; B2's p orbital along the axis of Vzz holds 0.52 electrons, and the two across it 0.64 each on average. These counts move charge from anions to cations, so they compare only between sites with like neighbours, and to about 0.03 electron. In our tests an imbalance of under 0.2 electron followed the gradient poorly.", "Where the asymmetry is near 1, Vzz's sign and axis say little.", "The remaining notes are on the crystal's structure and ground state.", "The ground state's band edges weren't searched for again with spin–orbit coupling, so its gap with that may be too wide."]}, "run_times": {"this_property": ["r²SCAN+U single point with electric field gradients (40 atoms, 108 k-points, spin-polarised): 21 s on 16 vCPUs (AMD EPYC).", "r²SCAN+U single point (40 atoms, 108 k-points, spin-polarised): 24 s on 16 vCPUs (AMD EPYC).", "Together these used 12 vCPU-minutes."]}}